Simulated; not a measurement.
{"formula": "Tb2Ge2O7", "space_group": "P4_12_12", "property": "effective masses", "method": {"name": "r²SCAN without spin–orbit coupling or phonons, as the bare bands' conductivity masses, averaged over each edge's carriers at 300 K", "program": "Our DFT code and BoltzTraP2 26.3.1"}, "notes": ["A carrier's mass is the harmonic mean over directions.", "The distance to the next band is the least at one k-point, among the states within 0.1 eV of the edge.", "Real 4f levels, which are left out, can lie within the gap, and then take the place of a band edge.", "The remaining notes are on the crystal's structure and ground state.", "Tb is calculated as trivalent, with its 4f electrons held in the core, so their moment and levels are left out. Its PAW file is pslibrary's, regenerated with an added f projector that was set by agreement with VASP.", "Tb's filled 4f level can really lie above the anions' bands, and narrow the gap greatly.", "The gap in r²SCAN is usually too narrow, unless a real 4f level lies inside it."], "caution": "Some of these results are doubtful; see the notes after them.", "values": {"electron_mass_mₑ": 0.46, "electron_masses_by_direction_mₑ": {"in the ab plane": 0.52, "along c": 0.37}, "electron_density_of_states_mass_mₑ": 0.45, "effective_density_of_conduction_states_at_300_K_per_cm3": 7.6e+18, "conduction_bottom_at": "Γ", "distance_to_the_next_conduction_band_eV": 1.08, "hole_mass_mₑ": 11, "hole_masses_by_direction_mₑ": {"in the ab plane": 9.0, "along c": 18}, "hole_density_of_states_mass_mₑ": 18, "effective_density_of_valence_states_at_300_K_per_cm3": 1.9e+21, "valence_top_at": "Γ", "distance_to_the_next_valence_band_eV": 0.0}, "structure": {"cell": {"a": 6.834, "c": 12.456}, "sites": [["Tb", "8b", 0.1246, 0.352, 0.1149], ["Ge", "8b", 0.0994, 0.1533, 0.63], ["O", "4a", 0.8038, 0.8038, 0], ["O", "8b", 0.0301, 0.0764, 0.874], ["O", "8b", 0.0626, 0.6621, 0.1783], ["O", "8b", 0.1431, 0.314, 0.2953]], "relaxed_in": "r²SCAN", "starting_structure": "a calculated one from the Materials Project"}, "ground_state": {"method": "r²SCAN", "program": "our DFT code", "energy_above_hull_meV_per_atom": 0, "magnetic_order_without_4f_moments": "none"}, "notes_on_the_results": {"notes": ["Two bands meet at the valence top, to within 5 meV."], "on_the_method": {"known_error": "We have no test on bands as narrow as its holes', whose masses depend strongly on the functional, and whose real carriers often hop as small polarons."}}, "run_times": {"this_property": ["Our DFT code, r²SCAN single point with band energies, 6 runs (44 atoms, 16 k-points): from 18 s (bands at 18 k-points) to 3.1 min (bands at 320 k-points) on 16 vCPUs (AMD EPYC), summing to 9.0 min.", "Our DFT code, r²SCAN single point with band energies (44 atoms, 16 k-points, bands at 1 k-point): 28 s on 4 vCPUs (AMD EPYC).", "BoltzTraP2, band interpolation and Boltzmann transport (44 atoms, 17 bands, 213 irreducible k-points): 6 s on 4 vCPUs (AMD EPYC).", "Together these used 2.4 vCPU-hours."]}}